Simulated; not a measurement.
{"formula": "Cs2O2", "space_group": "Immm", "property": "point defect", "of": {"defect": "F on O's site"}, "method": {"name": "DD-RSH-CAM supercell at one k-point, with the atoms held where r²SCAN+rVV10 left them after a search in PBEsol, and corrected for its size", "program": "VASP 6.6.1, with our DFT code for the band gap and the permittivities, and pydefect 0.10.1 for the correction", "known_error": "Seventeen donors' levels were 0.19 eV from measured ones on average, but the six deeper than 0.1 eV were 0.4 off and the worst 1.7."}, "notes": ["Charges from +1 to −1 were calculated, in a supercell of 48 atoms whose images lie 9.8 Å apart. There, at one mean-value k-point, away from Γ, VASP relaxed nine defect structures with PBEsol, and then, with r²SCAN+rVV10, the best at each charge that the defect held. A relaxation stops, often at its first step in the second functional, once it is predicted to gain under 4 meV more in the first or 8 meV in the second, and that gain is counted. One that runs out of steps may have up to 50 meV left. The size correction (after Kumagai and Oba) uses a static permittivity of 6.7 to 7.4 by axis.", "Only the nearest neighbours are listed, so longer bonds may be left out.", "In our tests on nine oxides of Zn, Cd or main-group metals, DD-RSH-CAM's gap was always wider than the measured one, by 0.7 eV on average. So this gap may be too wide, and levels may lie nearer one edge or both than is given.", "The remaining notes are on the crystal's structure and ground state.", "The gap in r²SCAN+rVV10 is typically 20 to 30% too narrow, by our tests."], "caution": "Some of these results are doubtful; see the notes after them.", "values": {"host_band_gap_eV": 5.31, "stable_charges": [0, -1], "further_charges_may_be_stable": true, "transition_levels": [{"charges": "0/-1", "above_valence_band_eV": 3.3, "below_conduction_band_eV": 2.01}]}, "structure": {"cell": {"a": 4.258, "b": 6.384, "c": 7.483}, "sites": [["Cs", "4i", 0, 0, 0.2517], ["O", "4g", 0, 0.383, 0]], "relaxed_in": "r²SCAN+rVV10", "starting_structure": "a measured one from the Crystallography Open Database"}, "ground_state": {"method": "r²SCAN+rVV10", "program": "our DFT code", "energy_above_hull_meV_per_atom": 0, "magnetic_order": "none"}, "notes_on_the_results": {"notes": ["VASP then ran DD-RSH-CAM on two of the defect's structures and on the perfect cell, with the atoms held. Those are the states that were stable in r²SCAN or might become so, and the hybrid hasn't tested any other charge. The valence-band top is the perfect cell's highest level, moved by r²SCAN's step from its k-point to the true top, and the gap of 5.3 eV is DD-RSH-CAM's by our DFT code. DD-RSH-CAM's share of exact exchange falls from 100% at short range to 33% at long range, which is the inverse of the crystal's electronic permittivity, and is half way between at 0.4 Å.", "As the Fermi level rises through the gap, the defect's charge goes from 0 to −1. (0/−1) lies 3.30 eV above the valence-band top and 2.01 eV below the conduction-band bottom. No positive state was found to be stable in the gap.", "Counting from the valence-band top, the study from r²SCAN+rVV10's energies, in HSE06's gap of 3.2 eV, has (0/−1) at 1.10 eV. That puts (0/−1) 2.12 eV below HSE06's conduction-band bottom.", "At a charge of 0, with one unpaired electron and 94% of the atoms' spin on one O, it has 1 O at 2.54 Å and 6 Cs at 2.82 to 3.04 Å, where O had 1 O at 1.49 Å and 4 Cs at 2.92 Å, and lies 0.5 Å off the site. At a charge of −1, it has 6 Cs at 2.71 to 3.10 Å and 1 O at 2.92 Å, where O had 1 O at 1.49 Å and 4 Cs at 2.92 Å, and lies 0.8 Å off the site.", "At a charge of −1, DD-RSH-CAM leaves a force of 1.4 eV/Å, net of any in the perfect cell, on an atom, so that state might gain up to some tenths of an eV by relaxing.", "The study in r²SCAN has this doubt. By a count of its electrons it could be a donor, but no run at a positive charge gave a state that is counted. r²SCAN's valence band lies above HSE06's, and may cover a donor level. So any level near that band may be wrong, and a positive charge may be stable."]}, "run_times": {"this_property": ["Our DFT code, r²SCAN DFPT permittivity and Born charges with their ground state (4 atoms, 160 k-points, further k-points of its own for the field's response): 12 s on 4 vCPUs (AMD EPYC).", "Our DFT code, RPA@r²SCAN dielectric matrix at one q-point with its ground state (4 atoms, 2×2×2 k-mesh, 913 empty bands, 150 eV screening cutoff): 5 s on 16 vCPUs (AMD EPYC).", "Our DFT code, DD-RSH-CAM single point (4 atoms, 108 k-points): 21 s on 16 vCPUs (AMD EPYC).", "Our DFT code, DD-RSH-CAM's screened stand-in single point with band energies (4 atoms, 108 k-points, bands at 2 k-points): 28 s on 16 vCPUs (Intel Xeon).", "Our DFT code, r²SCAN single point, 2 runs (4 atoms): 4 s (96 k-points) and 6 s (360 k-points) on 4 vCPUs (AMD EPYC).", "Our DFT code, r²SCAN single point with band energies, 3 runs (4 atoms, 96 k-points): from 4 s (bands at 15 k-points) to 7 s (bands at 126 k-points) on 4 vCPUs (AMD EPYC), summing to 15 s.", "Our DFT code, HSE06 single point with band energies (4 atoms, 108 k-points, bands at 2 k-points): 27 s on 16 vCPUs (Intel Xeon).", "Our DFT code, r²SCAN single point with band energies (4 atoms, 192 k-points, bands at 4 k-points): 3 s on 4 vCPUs (AMD EPYC 9R45).", "Our DFT code, r²SCAN DFPT Γ-point phonons, permittivity and Born charges with their ground state (4 atoms, 160 k-points, further k-points of its own for the field's response): 28 s on 4 vCPUs (Intel Xeon 6975P-C).", "pydefect, finite-size charge corrections, 9 runs: 2 to 3 s each on 4 vCPUs (AMD EPYC), summing to 21 s.", "Its runs, timed or not, include those on the perfect crystal, and the semilocal search for the defect's structures."]}}